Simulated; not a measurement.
{"formula": "CsLaGeSe4", "space_group": "P2_1", "property": "relaxed structure and formation energy", "method": {"name": "r²SCAN+rVV10", "program": "dft"}, "notes": ["A learned potential took the relaxation's first steps, and DFT finished it. No distortion of lower symmetry was looked for, except any that an order of spins or orbitals brings, so the crystal may be unstable against one.", "The hull is built from a list of measured and predicted phases of these elements, in the same method. Most of those were relaxed by a learned potential and then loosely by DFT, which in a few left the potential's cell as it was.", "A label such as Se1 counts that element's sites, in the structure's order.", "The gap in r²SCAN+rVV10 is typically 20 to 30% too narrow, by our tests."], "values": {"formation_energy_eV_per_atom": -1.427, "energy_above_hull_meV_per_atom": 0, "cohesive_energy_eV_per_atom": 4.27, "band_gap_eV": 2.05, "gap_is_direct": false, "least_direct_gap_eV": 2.16, "density_g_per_cm3": 4.9, "volume_Å3_per_atom": 31.94, "magnetic_order": "none", "dimensions_of_bonding": 3, "is_polar": true, "nearest_neighbours_Å": {"Ge–Se": 2.33, "La–Se": 3.04, "Cs–Se": 3.56}, "neighbours": {"Cs": "9 Se at 3.56 to 4.28 Å and 1 Ge at 4.01 Å [1 more Se at 4.83 Å]", "La": "7 Se at 3.04 to 3.24 Å", "Ge": "4 Se (1 at 2.33 and 3 at 2.36 Å) [GeSe₄ tetrahedron, angles 103 to 115°]", "Se1": "1 Ge at 2.36 Å, 2 La at 3.04 and 3.24 Å and 1 Cs at 3.56 Å", "Se2": "1 Ge at 2.33 Å, 1 La at 3.05 Å and 4 Cs (3 at 3.68 to 3.80 and 1 at 4.28 Å)", "Se3 and Se4": "1 Ge at 2.36 Å, 2 La at 3.07 to 3.12 Å and 2 Cs at 3.67 to 3.83 Å"}, "shortest_distances_of_other_pairs_Å": {"La–Ge": 3.6}, "lowest_mixture_of_other_formulas": [{"formula": "Cs2Ge2Se5", "space_group": "C2/c", "share_of_atoms": 0.643, "formation_energy_eV_per_atom": -0.845, "structure_is_from": "OQMD"}, {"formula": "La2Se3", "space_group": "Pnma", "share_of_atoms": 0.357, "formation_energy_eV_per_atom": -2.356, "structure_is_by_analogy": true}], "energy_above_that_mixture_meV_per_atom": -43}, "structure": {"cell": {"a": 6.832, "b": 7.13, "c": 9.756, "beta": 109.78}, "sites": [["Cs", "2a", 0.2409, 0, 0.4368], ["La", "2a", 0.2668, 0.982, 0.9499], ["Ge", "2a", 0.2972, 0.5133, 0.177], ["Se", "2a", 0.0845, 0.5603, 0.9327], ["Se", "2a", 0.1038, 0.509, 0.3329], ["Se", "2a", 0.4567, 0.2586, 0.7806], ["Se", "2a", 0.5025, 0.2406, 0.207]], "relaxed_in": "r²SCAN+rVV10", "before_relaxation": {"source": "a calculated one from the Open Quantum Materials Database", "space_group": "P2_1", "cell": {"a": 7.018, "b": 7.209, "c": 9.843, "beta": 107.89}, "sites": [["Cs", "2a", 0.2381, 0, 0.4371], ["La", "2a", 0.2685, 0.9823, 0.9498], ["Ge", "2a", 0.2836, 0.5167, 0.1705], ["Se", "2a", 0.0788, 0.576, 0.9317], ["Se", "2a", 0.0839, 0.5101, 0.3249], ["Se", "2a", 0.4699, 0.2583, 0.7844], ["Se", "2a", 0.4866, 0.2435, 0.1994]]}}, "notes_on_the_results": {"notes": ["Through its 7 Se, La shares edges with 2 La and 3 Ge, and corners with 2 La and 1 Ge. Through its 4 Se, Ge shares edges with 3 La, and a corner with 1 La. That count leaves out Cs.", "The formation energy is relative to bcc Cs, double hcp La, diamond Ge and trigonal Se.", "Another structure of this formula, one built by analogy with a form of CsSmGeSe₄, in space group P2_12_12_1, lies 1 meV per atom above the crystal, which counts as a tie, and has nearly the same volume.", "No moments survive from a start with parallel spins.", "The band gap is indirect, from Γ to the zone-boundary point k = (0.5, 0, 0). The least direct gap lies at the zone-boundary point k = (0, 0, 0.5). Here k is in the reciprocal axes of the conventional cell."], "on_the_method": {"known_error": "On compounds with a large volume per atom in our tests, it missed measured formation enthalpies by 0.06 eV per atom and volumes by 1.7% on average. Its competing phases and elements may have used any of our builds. Put on one zero, their energies agreed within 0.13 meV per atom in nine of ten, but about one magnetic run in fifty ended in another state."}}, "run_times": {"relaxation_and_ground_state": ["The learned potential PET-MAD, first guess at the structure, which DFT may not use (14 atoms): 16 s on 4 vCPUs (AMD EPYC).", "r²SCAN+rVV10 single point (14 atoms, 24 k-points, spin-polarised): 25 s on 4 vCPUs (AMD EPYC).", "r²SCAN+rVV10 single point (14 atoms, 90 k-points): 11 s on 16 vCPUs (AMD EPYC).", "r²SCAN+rVV10 relaxation (14 atoms, 24 k-points, 6 steps): 9 s on 16 vCPUs (AMD EPYC).", "r²SCAN+rVV10 single point with band energies, 2 runs (14 atoms, 24 k-points): 6 s (bands at 26 k-points) and 12 s (bands at 75 k-points) on 16 vCPUs (AMD EPYC).", "Together these used 13 vCPU-minutes."]}}